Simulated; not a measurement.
{"formula": "Al5C3N", "space_group": "P6_3mc", "property": "vacancy", "of": {"defect": "N vacancy", "charge": 0}, "method": {"name": "r²SCAN supercell, relaxed in a fixed cell", "program": "dft", "known_error": "In 25 pure metals the vacancy's energy was 0.3 eV from the measured one on average and up to 1.1 eV off, and five vacancies other than O's in compounds with a gap were 0.2 to 1.1 eV too low; no alloy or metallic compound was checked, and of magnetic compounds only two oxides, whose O vacancies were 0.3 and 0.9 eV too high."}, "notes": ["It is in a supercell of 126 atoms that repeats every 8.7 Å.", "In the compound the chemical potential of N is at most its element's, and wherever it is lower, the vacancy costs less by as much.", "Only the neutral defect was calculated, though in a crystal with a gap a charged one may cost less.", "The remaining notes are on the crystal's structure and ground state.", "A real form can lie above another if it is made at high pressure or temperature. DFT can also misrank two forms, as r²SCAN puts rutile above anatase, and hcp Co above bcc.", "The gap in r²SCAN is typically 20 to 30% too narrow, by our tests."], "caution": "The crystal's structure or ground state is in some doubt; see the notes after the results.", "structure": {"cell": {"a": 3.289, "c": 21.682}, "sites": [["Al", "2a", 0, 0, 0], ["Al", "2a", 0, 0, 0.1883], ["Al", "2b", "1/3", "2/3", 0.0846], ["Al", "2b", "1/3", "2/3", 0.3028], ["Al", "2b", "1/3", "2/3", 0.8946], ["C", "2a", 0, 0, 0.0985], ["C", "2a", 0, 0, 0.3455], ["C", "2b", "1/3", "2/3", 0.9817], ["N", "2b", "1/3", "2/3", 0.218]], "relaxed_in": "r²SCAN", "starting_structure": "a measured one from the Crystallography Open Database"}, "values": {"formation_energy_with_its_atom_put_in_its_element_eV": 5.18, "the_same_with_no_atom_moved_eV": 5.68, "element_as": "N₂ molecules", "change_of_net_moment_muB": 1.0}, "ground_state": {"method": "r²SCAN", "program": "dft", "energy_above_hull_meV_per_atom": 55, "magnetic_order": "none"}, "notes_on_the_results": {"notes": ["Relaxing moves the nearest atoms: 4 Al by between 0.29 Å inwards and 0.16 Å outwards.", "The crystal's gap in r²SCAN is 1.15 eV, and the vacancy leaves 1.0 electrons in it, about 0.8 eV above the valence band.", "A learned potential (PET-OMat) gave DFT its first guess, and found no other low minimum by pushing the atoms around this vacancy.", "The remaining notes are on the crystal's structure and ground state.", "Another structure of this formula, one from the Materials Project in space group P6_3/mmc, lies 9 meV per atom below the crystal."]}, "run_times": {"this_property": ["The learned potential PET-OMat, relaxations of a supercell with a vacancy (125 atoms, 1 defect position): 47 s on 16 vCPUs (Intel Xeon).", "r²SCAN relaxation in a fixed cell, 3 runs (9 k-points): from 41 s (126 atoms, 5 steps) to 2.2 min (125 atoms, spin-polarised, 10 steps) on 16 vCPUs (AMD EPYC), summing to 4.0 min.", "r²SCAN single point, 4 runs (125 atoms, spin-polarised): from 62 s (12 k-points) to 97 s (9 k-points) on 16 vCPUs (AMD EPYC), summing to 5.4 min.", "r²SCAN single point, 2 runs (18 atoms): 16 s (63 k-points) and 19 s (84 k-points) on 4 vCPUs (AMD EPYC).", "Together these used 2.7 vCPU-hours.", "Its runs, timed or not, include those on the perfect crystal, but not any shared ones behind its element's energy."]}}